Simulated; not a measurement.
{"formula": "Li2PaRuO6", "space_group": "R-3", "property": "refractive index and optical absorption", "method": {"name": "r²SCAN by independent particles, moved to HSE06's gap, without excitons, local fields, phonons or spin–orbit coupling", "program": "dft", "known_error": "We have no test on magnets, and in our tests on 54 other crystals with direct gaps over 1.2 eV, it missed the refractive index measured below the gap by 3% on average."}, "notes": ["In a magnet one shift for all transitions is crude, and those within an ion's own shell, which colour many such crystals, are missing. With Pa, spin–orbit coupling could lower the edge by anything from almost nothing to about 1.2 eV, and no value from this spectrum is corrected for that. If p, d or f levels of Pa form a band edge, spin–orbit coupling mixes them, which can brighten a weak or forbidden transition, though not one that parity forbids, and can shrink the spread between polarisations. r²SCAN misplaces the f levels of Pa, so the transitions from or to them are unreliable.", "Spin–orbit coupling, which is left out, may change the gap and this spectrum.", "The onsets share the error of HSE06's gap. In our one test on a magnet of a 4d or 5d metal HSE06's gap was about 2 eV wider than the measured one, and in 44 magnetic insulators of 3d metals it missed by 0.7 eV on average.", "The remaining notes are on the crystal's structure and ground state.", "Few compounds of Pa have been made, so a missing competing phase is likelier than usual.", "A non-collinear magnetic order, of which none was calculated, may be lower.", "The magnetic orders were compared without spin–orbit coupling, which is strong on Ru, and can change which is lowest.", "r²SCAN can choose the wrong magnetic order, or give one to a crystal that really has none."], "caution": "Some of these results are doubtful; see the notes after them.", "values": {"refractive_index_at_long_wavelengths": 2.39, "electronic_permittivity": 5.69, "refractive_index_at_589_nm": 2.58, "refractive_index_at_589_nm_by_polarisation": {"across c": 2.56, "along c": 2.62}, "birefringence_at_long_wavelengths": 0.093, "birefringence_at_589_nm": 0.102, "abbe_number": null, "onset_of_direct_absorption_at_1_per_μm_eV": 2.7, "onset_above_band_gap_eV": 0.35, "onset_of_direct_absorption_at_10_per_μm_eV": 2.94, "direct_absorption_at_589_nm_per_μm": 0, "efficiency_of_an_ideal_solar_cell_0.5_μm_thick_by_direct_absorption_percent": 8.2}, "structure": {"cell": {"a": 5.133, "c": 15.035}, "sites": [["Li", "6c", 0, 0, 0.2029], ["Pa", "3a", 0, 0, 0], ["Ru", "3b", 0, 0, 0.5], ["O", "18f", 0.0089, 0.3696, 0.2406]], "relaxed_in": "r²SCAN", "starting_structure": "a calculated one from the Alexandria database"}, "ground_state": {"method": "r²SCAN", "program": "dft", "energy_above_hull_meV_per_atom": 47, "magnetic_order": "antiferromagnetic"}, "notes_on_the_results": {"notes": ["Every transition is moved up by 1.23 eV, which makes the least direct gap 2.58 eV, as in HSE06. The band gap in HSE06 is 2.35 eV, and without phonons nothing is absorbed between the two.", "The transition across r²SCAN's least direct gap is weak: its Kane energy 2|p|²/m is 0.03 eV, as a mean over polarisations (0.01 across c and 0.06 along c). The first transition at that point whose mean Kane energy is 1 eV or more lies 1.63 eV higher.", "Some polarisation reaches 1 per μm at 2.64 eV, and at 2.74 eV all of them do, a spread of 0.09 eV. By axis, it is first reached at 2.72 eV across c and 2.64 eV along c.", "Up to 10 eV, the mean ε₂, smoothed by 0.1 eV, has peaks of 4.9 at 3.1 eV, 6.8 at 4.3 eV and 5.9 at 6.7 eV.", "The mean index rises by 0.2442 from 656 to 486 nm, for an Abbe number of 6.5, which doesn't count, since the crystal absorbs at or near those wavelengths.", "Sunlight (AM1.5G) offers 8.2 mA/cm² above the band gap of 2.35 eV, of which a film 500 nm thick on a mirror, with no reflection at its front, absorbs 4.4 by direct transitions. With only the radiative loss of a perfect absorber with that gap, a film's efficiency would be 8.2%.", "The order of its spins splits polarisations that the given structure makes alike, so the spread of the onsets is unsure, and the birefringence may owe something to that order.", "The remaining notes are on the crystal's structure and ground state.", "Without a U, the gap in r²SCAN of a compound with moments on an open d shell can be several times too narrow."]}, "run_times": {"this_property": ["HSE06 single point with band energies (20 atoms, 36 k-points, bands at 7 k-points, spin-polarised): 5.7 min on 16 vCPUs (Intel Xeon).", "r²SCAN single point with independent-particle optics, 2 runs (20 atoms, 192 k-points, spin-polarised): 2.1 min (1 k-point for the optics, 60 empty bands) and 16 min (87 empty bands, k·p interpolation between the k-points) on 16 vCPUs (Intel Xeon).", "Together these used 6.4 vCPU-hours."]}}